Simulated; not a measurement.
{"formula": "NaLiRuO3", "space_group": "C2/m", "property": "Mössbauer parameters", "of": {"nucleus": "99Ru"}, "method": {"name": "r²SCAN", "program": "dft", "known_error": "In our tests its isomer shifts missed 11 measured ones by 0.06 mm/s on average, of a range of 1.9."}, "notes": ["The parameters are for atoms at rest. Velocities are for the γ ray of 89.4 keV. The coupling is eQVzz, for the excited level's tabulated quadrupole moment Q of +231 mb (Stone, IAEA, INDC(NDS)-0833, 2021).", "The hyperfine field rests on the calculated magnetic order, leaves out its orbital and dipolar parts, which can be as large, and isn't given as a value. In our tests on two oxides, with parallel spins, it was 0.9 and 2.9 times the measured one.", "The isomer shift is against Ru metal, from the density at the nucleus by a straight line that is fitted to the measured shifts of 11 sites. Four of those are complex ions, which we calculated in salts of our own choice. We haven't compared this nucleus's calculated couplings with measured ones.", "The gradients are those of the magnetic state, whose order, uneven filling of the orbitals or slight distortion can give a site a gradient or an asymmetry that the structure's symmetry forbids.", "The gradient at Ru depends on how its open d shell is filled, which spin–orbit coupling, left out here, can change. In our tests on four salts of Fe with nearly degenerate d orbitals, the splittings were mostly 1.6 to 3 times too large.", "The remaining notes are on the crystal's structure and ground state.", "r²SCAN can choose the wrong magnetic order, or give one to a crystal that really has none."], "caution": "The crystal's structure or ground state is in some doubt; see the notes after the results.", "values": {"sites": {"Ru": {"isomer_shift_mm_per_s": -0.27, "quadrupole_coupling_mm_per_s": 0.67, "Vzz_1e21_V_per_m2": 8.66, "asymmetry": 0.0, "Vzz_axis": "towards a neighbouring O", "contact_hyperfine_field_T": null}}}, "structure": {"cell": {"a": 5.217, "b": 9.211, "c": 5.326, "beta": 107.59}, "sites": [["Na", "4g", 0, 0.3419, 0], ["Li", "2a", 0, 0, 0], ["Li", "2d", 0, 0.5, 0.5], ["Ru", "4h", 0, 0.1651, 0.5], ["O", "4i", 0.2027, 0, 0.7221], ["O", "8j", 0.2487, 0.329, 0.7081]], "relaxed_in": "r²SCAN", "starting_structure": "a calculated one, made by putting other elements into a structure from the Materials Project or the Crystallography Open Database and relaxing it with the learned potential PET-OMat"}, "ground_state": {"method": "r²SCAN", "program": "dft", "energy_above_hull_meV_per_atom": 6, "magnetic_order": "antiferromagnetic"}, "notes_on_the_results": {"notes": ["At Ru the calculation gives a contact hyperfine field of size 28.3 T.", "By Löwdin's projections, Ru's d orbitals hold 6.27 electrons, and dxy + dx²−y² − (dxz + dyz)/2 − dz² is +0.50, with z along the axis of Vzz. These counts move charge from anions to cations, so they compare only between sites with like neighbours, and to about 0.03 electron. A positive imbalance makes Vzz more positive, but uneven p orbitals, which aren't counted, often outweigh it.", "The remaining notes are on the crystal's structure and ground state.", "Without a U, the gap in r²SCAN of a compound with moments on an open d shell can be several times too narrow.", "The ground state leaves out spin–orbit coupling, which is strong on Ru, and can change or remove the moments, and with them the order and any gap."]}, "run_times": {"this_property": ["r²SCAN single point with electric field gradients (24 atoms, 144 k-points, spin-polarised): 33 s on 16 vCPUs (Intel Xeon).", "r²SCAN single point (24 atoms, 144 k-points, spin-polarised): 37 s on 16 vCPUs (Intel Xeon).", "Together these used 19 vCPU-minutes."]}}